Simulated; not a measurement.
{"formula": "CaMg2N2", "space_group": "P-3m1", "property": "point defect", "of": {"defect": "N vacancy"}, "method": {"name": "DD-RSH-CAM supercell at one k-point, with the atoms held where r²SCAN left them after a search in PBEsol, and corrected for its size", "program": "VASP 6.6.1, with our DFT code for the band gap and the permittivities, and pydefect 0.10.1 for the correction", "known_error": "Seven anion vacancies' levels were 0.2 eV from measured ones on average."}, "notes": ["Charges from +3 to −1 were calculated, in a supercell of 90 atoms whose images lie 10.6 Å apart. There, at one mean-value k-point, away from Γ, VASP relaxed ten defect structures with PBEsol, and then, with r²SCAN, the best at each charge that the defect held. A relaxation stops, often at its first step in the second functional, once it is predicted to gain under 4 meV more in the first or 8 meV in the second, and that gain is counted. One that runs out of steps may have up to 50 meV left. The size correction (after Kumagai and Oba) uses a static permittivity of 13 to 21 by axis.", "The remaining notes are on the crystal's structure and ground state.", "The gap in r²SCAN is typically 20 to 30% too narrow, by our tests."], "values": {"host_band_gap_eV": 3.68, "stable_charges": [3, 2, 1, 0], "transition_levels": [{"charges": "+3/+2", "above_valence_band_eV": 0.36, "below_conduction_band_eV": 3.31}, {"charges": "+2/+1", "above_valence_band_eV": 1.16, "below_conduction_band_eV": 2.52}, {"charges": "+1/0", "above_valence_band_eV": 3.66, "below_conduction_band_eV": 0.02}]}, "structure": {"cell": {"a": 3.53, "c": 6.056}, "sites": [["Ca", "1a", 0, 0, 0], ["Mg", "2d", "1/3", "2/3", 0.3598], ["N", "2d", "1/3", "2/3", 0.7331]], "relaxed_in": "r²SCAN", "starting_structure": "a calculated one from the Materials Project"}, "ground_state": {"method": "r²SCAN", "program": "our DFT code", "energy_above_hull_meV_per_atom": 0, "magnetic_order": "none"}, "notes_on_the_results": {"notes": ["VASP then ran DD-RSH-CAM on five of the defect's structures and on the perfect cell, with the atoms held. Those are the states that were stable in r²SCAN or might become so, and the hybrid hasn't tested any other charge. The valence-band top is the perfect cell's highest level, moved by r²SCAN's step from its k-point to the true top, and the gap of 3.7 eV is DD-RSH-CAM's by our DFT code. DD-RSH-CAM's share of exact exchange falls from 100% at short range to 19% at long range, which is the inverse of the crystal's electronic permittivity, and is half way between at 0.4 Å.", "As the Fermi level rises through the gap, the defect's charge goes from +3 to +2, then +1, then 0. (+3/+2) lies 0.36 eV above the valence-band top and 3.31 eV below the conduction-band bottom. (+2/+1) lies 1.16 eV above the valence-band top and 2.52 eV below the conduction-band bottom. (+1/0) lies 3.66 eV above the valence-band top and 0.02 eV below the conduction-band bottom. No negative state was found to be stable in the gap.", "Counting from the valence-band top, the study from r²SCAN's energies, in HSE06's gap of 3.3 eV, has (+3/+2) at 0.09 eV; (+2/+1) at 0.90 eV; (+1/0) at 3.20 eV. That puts (+3/+2) 3.17 eV, (+2/+1) 2.35 eV and (+1/0) 0.05 eV below HSE06's conduction-band bottom.", "At a charge of +3, its 4 nearest Mg (at first 2.11 to 2.26 Å away) move about 0.3 Å outwards. At a charge of +2, with one unpaired electron and 49% of the atoms' spin on six N, its 4 nearest Mg (at first 2.11 to 2.26 Å away) move about 0.2 Å outwards. At a charge of +1, its 4 nearest Mg (at first 2.11 to 2.26 Å away) move about 0.1 Å outwards. At a charge of 0, with one unpaired electron and 49% of the atoms' spin on three Ca and one Mg, its 4 nearest Mg (at first 2.11 to 2.26 Å away) move about 0.05 Å outwards."]}, "run_times": {"this_property": ["Our DFT code, r²SCAN DFPT permittivity and Born charges with their ground state (5 atoms, 288 k-points, further k-points of its own for the field's response): 12 s on 4 vCPUs (AMD EPYC).", "Our DFT code, RPA@r²SCAN dielectric matrix at one q-point with its ground state (5 atoms, 9 k-points, 587 empty bands, 150 eV screening cutoff): 5 s on 4 vCPUs (AMD EPYC).", "Our DFT code, DD-RSH-CAM single point (5 atoms, 196 k-points): 7 s on 16 vCPUs (AMD EPYC).", "Our DFT code, DD-RSH-CAM's screened stand-in single point with band energies (5 atoms, 196 k-points, bands at 2 k-points): 41 s on 16 vCPUs (AMD EPYC).", "Our DFT code, r²SCAN single point (5 atoms, 196 k-points): 4 s on 4 vCPUs (AMD EPYC).", "Our DFT code, HSE06 single point with band energies (5 atoms, 196 k-points, bands at 2 k-points): 14 s on 16 vCPUs (AMD EPYC).", "Our DFT code, r²SCAN single point with band energies (5 atoms, 320 k-points, bands at 4 k-points): 5 s on 4 vCPUs (AMD EPYC).", "Our DFT code, r²SCAN DFPT Γ-point phonons, permittivity and Born charges with their ground state (5 atoms, 288 k-points, further k-points of its own for the field's response): 13 s on 16 vCPUs (AMD EPYC).", "pydefect, finite-size charge corrections, 16 runs: 2 to 4 s each on 4 vCPUs (AMD EPYC), summing to 44 s.", "Its runs, timed or not, include those on the perfect crystal, and the semilocal search for the defect's structures."]}}